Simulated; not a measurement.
{"formula": "MnRhPtCu", "space_group": "F-43m", "property": "relaxed structure and formation energy", "method": {"name": "r²SCAN", "program": "dft", "known_error": "On magnetic metals in our tests, it missed measured formation enthalpies by 0.08 eV per atom and volumes by 2% on average. Its competing phases and elements may have used any of our builds. Put on one zero, their energies agreed within 0.13 meV per atom in nine of ten, but about one magnetic run in fifty ended in another state."}, "notes": ["A learned potential took the relaxation's first steps, and DFT finished it. No distortion of lower symmetry was looked for, except any that an order of spins or orbitals brings, so the crystal may be unstable against one.", "The values with spin–orbit coupling rest on a further run, with no atom moved and the spins started along c. All the others leave it out.", "The hull is built from a list of measured and predicted phases of these elements, in the same method. Most of those were relaxed by a learned potential and then loosely by DFT, which in a few left the potential's cell as it was.", "In our tests the cohesive energies of 22 transition metals missed by 0.4 eV per atom on average, and a compound carries its elements' errors in proportion.", "The states at the Fermi level are averaged over about 0.1 eV.", "Our list of phases has no other structure of this formula, so none was compared.", "r²SCAN can give a metal moments that are too large, or that the real one lacks, and can choose the wrong order."], "caution": "Some of these results are doubtful; see the notes after them.", "values": {"formation_energy_eV_per_atom": -0.306, "energy_above_hull_meV_per_atom": 82, "cohesive_energy_eV_per_atom": 4.87, "band_gap_eV": 0.0, "states_at_fermi_level_per_eV_per_atom": 0.89, "unenhanced_sommerfeld_coefficient_mJ_per_K2_per_mol_of_atoms": 2.09, "density_g_per_cm3": 12.68, "volume_Å3_per_atom": 13.63, "magnetic_order": "antiferromagnetic", "kind_of_order_is_decided_in_this_method": true, "net_moment_μB_per_formula_unit": 0.0, "formation_energy_with_spin_orbit_eV_per_atom": -0.297, "band_gap_with_spin_orbit_eV": 0.0, "states_at_fermi_level_with_spin_orbit_per_eV_per_atom": 0.89, "dimensions_of_bonding": 3, "is_polar": false, "nearest_neighbours_Å": {"Mn–Rh": 2.61, "Pt–Cu": 2.61, "Rh–Cu": 2.61}, "neighbours": {"Mn": "4 Rh at 2.61 Å, 4 Pt at 2.61 Å and 6 Cu at 3.01 Å", "Rh": "4 Cu at 2.61 Å, 4 Mn at 2.61 Å and 6 Pt at 3.01 Å", "Pt": "4 Cu at 2.61 Å, 4 Mn at 2.61 Å and 6 Rh at 3.01 Å", "Cu": "4 Rh at 2.61 Å, 4 Pt at 2.61 Å and 6 Mn at 3.01 Å"}, "lowest_mixture_of_other_formulas": [{"formula": "MnPt", "space_group": "P4/mmm", "share_of_atoms": 0.429, "formation_energy_eV_per_atom": -0.76, "structure_is_from": "the Materials Project"}, {"formula": "PtCu7", "space_group": "Fm-3m", "share_of_atoms": 0.286, "formation_energy_eV_per_atom": -0.088, "structure_is_from": "Alexandria"}, {"formula": "MnRh7", "space_group": "Fm-3m", "share_of_atoms": 0.286, "formation_energy_eV_per_atom": -0.129, "structure_is_by_analogy": true}], "energy_above_that_mixture_meV_per_atom": 82}, "structure": {"cell": {"a": 6.019}, "sites": [["Mn", "4a", 0, 0, 0], ["Rh", "4c", 0.25, 0.25, 0.25], ["Pt", "4d", 0.75, 0.75, 0.75], ["Cu", "4b", 0.5, 0.5, 0.5]], "relaxed_in": "r²SCAN", "before_relaxation": {"source": "a calculated one from the Alexandria database", "space_group": "F-43m", "cell": {"a": 6.051}, "sites": [["Mn", "4a", 0, 0, 0], ["Rh", "4c", 0.25, 0.25, 0.25], ["Pt", "4d", 0.75, 0.75, 0.75], ["Cu", "4b", 0.5, 0.5, 0.5]]}}, "notes_on_the_results": {"notes": ["The formation energy is relative to antiferromagnetic δ-Mn (lower in r²SCAN than its usual form), fcc Rh, fcc Pt and fcc Cu.", "In its magnetic order, a distortion strains the crystal by up to 0.2%, which is averaged out in the structure that is given."]}, "run_times": {"relaxation_and_ground_state": ["The learned potential PET-OMat, first guess at the structure, which DFT may not use (4 atoms): 7 s on 4 vCPUs (AMD EPYC).", "r²SCAN single point, 7 runs (spin-polarised): from 9 s (4 atoms, 1,024 k-points, light settings) to 41 s (8 atoms, 864 k-points) on 4 vCPUs (Intel Xeon), summing to 2.8 min.", "r²SCAN single point (16 atoms, 256 k-points, spin-polarised, light settings): 21 s on 16 vCPUs (Intel Xeon).", "r²SCAN relaxation (4 atoms, 9×9×9 k-mesh, spin-polarised, 4 steps): 14 s on 4 vCPUs (Intel Xeon).", "r²SCAN relaxation, 2 runs (spin-polarised, 4 steps): 10 s (4 atoms, 16×16×16 k-mesh) and 11 s (8 atoms, 392 k-points) on 16 vCPUs.", "r²SCAN single point with band energies (8 atoms, 864 k-points, bands at 213 k-points, spin-polarised): 48 s on 16 vCPUs (Intel Xeon).", "r²SCAN single point with density of states (8 atoms, 196 k-points, 1,568-point k-mesh for the density of states, spin-polarised): 24 s on 16 vCPUs (Intel Xeon).", "r²SCAN+SOC single point with density of states (8 atoms, 196 k-points, 1,568-point k-mesh for the density of states): 2.2 min on 16 vCPUs (Intel Xeon).", "Together these used 78 vCPU-minutes."]}}